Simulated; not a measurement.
{"formula": "Sc4ZrRu5", "space_group": "P4/mmm", "property": "Bader charges", "method": {"name": "r²SCAN, with Bader's analysis of the density", "program": "our DFT code", "known_error": "In our tests on over 100 crystals, our DFT code's and VASP's mean charges of an element differed by 0.01 e in the median, and by about 0.3 e at most, in perchlorates, where our DFT code's match a calculation with all the electrons."}, "notes": ["A Bader charge is not an oxidation state: in a salt it's usually smaller, and in an alloy it also counts how the atoms share the space.", "Our own script averages the atoms' charges, and gives any maximum of the density on a bond between two like atoms of a non-metal or metalloid to those atoms.", "Electrons between the atoms, as in an electride, count as an atom's unless the density has a maximum there."], "structure": {"cell": {"a": 3.21, "c": 16.009}, "sites": [["Sc", "2g", 0, 0, 0.203], ["Sc", "2g", 0, 0, 0.4008], ["Zr", "1a", 0, 0, 0], ["Ru", "1d", 0.5, 0.5, 0.5], ["Ru", "2h", 0.5, 0.5, 0.099], ["Ru", "2h", 0.5, 0.5, 0.3003]], "relaxed_in": "r²SCAN", "starting_structure": "a calculated one from the Alexandria database"}, "values": {"mean_charges_e": {"Sc": 1.49, "Zr": 1.51, "Ru": -1.49}, "mean_basin_volumes_Å3": {"Sc": 10.1, "Zr": 12.7, "Ru": 22.4}}, "ground_state": {"method": "r²SCAN", "program": "our DFT code", "energy_above_hull_meV_per_atom": 8, "magnetic_order": "none"}, "run_times": {"this_property": ["Our DFT code, r²SCAN single point with Bader charges (10 atoms, 512 k-points): 25 s on 4 vCPUs (AMD EPYC)."]}}